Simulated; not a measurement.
{"formula": "PtScF7", "space_group": "P2_1/c", "property": "band gap", "method": {"name": "HSE06, without phonons or spin–orbit coupling, but for the values that name the coupling", "program": "dft", "known_error": "We have no test on such crystals, and in our tests on nine compounds of Pd, Pt or Ir without moments, none an oxide, fluoride or chloride, HSE06 missed the measured gap by 0.3 eV on average, either way."}, "notes": ["If this gap lies between the filled and the empty d levels of Pt, excitations within that shell can absorb light far below it.", "HSE06's band edges were sought on its k-mesh, at points where the ground state's bands lie at or near their edges, and where its own levels pointed to a narrower gap. So a place that symmetry doesn't fix is usually taken from those bands, and is only rough.", "The change that spin–orbit coupling makes to the gap is from HSE06 made self-consistent with it.", "HSE06's band edges weren't searched for again with the coupling, so its gap with that may really be narrower.", "Coordinates of k are in the reciprocal axes of the conventional cell."], "caution": "The crystal's structure or ground state is in some doubt; see the notes after the results.", "values": {"band_gap_eV": 4.41, "gap_type": "indirect", "valence_top_at": "near k = (0.49, 0.44, 0.01)", "conduction_bottom_at": "Γ", "least_direct_gap_eV": 4.44, "least_direct_gap_at": "Γ", "band_gap_with_spin_orbit_eV": 4.27, "gap_type_with_spin_orbit": "direct, or nearly so", "least_direct_gap_with_spin_orbit_eV": 4.27}, "structure": {"cell": {"a": 8.297, "b": 5.234, "c": 11.494, "beta": 116.33}, "sites": [["Pt", "4e", 0.2302, 0.2333, 0.4572], ["Sc", "4e", 0.3168, 0.7333, 0.2369], ["F", "4e", 0.0293, 0.7005, 0.1395], ["F", "4e", 0.1994, 0.0714, 0.0879], ["F", "4e", 0.2142, 0.5379, 0.3574], ["F", "4e", 0.2429, 0.5849, 0.0483], ["F", "4e", 0.2499, 0.0432, 0.3181], ["F", "4e", 0.4712, 0.0873, 0.7674], ["F", "4e", 0.4882, 0.2544, 0.5514]], "relaxed_in": "r²SCAN", "starting_structure": "a guess, made by putting other elements into another crystal's structure, and relaxing or resizing it with learned potentials"}, "ground_state": {"method": "r²SCAN", "program": "dft", "energy_above_hull_meV_per_atom": 0, "band_gap_eV": 2.72, "band_gap_with_spin_orbit_eV": 2.58, "magnetic_order": "none"}, "notes_on_the_results": {"notes": ["The remaining notes are on the crystal's structure and ground state.", "The ground state's band edges weren't searched for again with spin–orbit coupling, so its gap with that may be too wide."]}, "run_times": {"this_property": ["HSE06 single point with band energies, 2 runs (36 atoms): 21 s (12 k-points, bands at 1 k-point) and 55 s (30 k-points, bands at 8 k-points) on 16 vCPUs (AMD EPYC).", "HSE06+SOC single point with band energies (36 atoms, 12 k-points, bands at 1 k-point): 1.9 min on 32 vCPUs (AMD EPYC).", "Together these used 79 vCPU-minutes."]}}